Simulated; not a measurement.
{"formula": "BaMnRhO6", "space_group": "P312", "property": "magnetocrystalline anisotropy and orbital moments", "method": {"name": "r²SCAN with spin–orbit coupling, in the projected form, by second variation", "program": "dft", "known_error": "Our tests hardly cover such a crystal, and so don't give its error. r²SCAN has no unique form for spins that can tilt. On 60 random magnets with small cells, in the DFT code but with older PAW data and coarser k-meshes, the spin–orbit part in its multicollinear form, which we trust less, differed from the projected form's by a median of 21%, and had the other sign for 6. In the projected form, second variation came within 10% of self-consistent runs for 56 of the 58 of those that had both."}, "notes": ["With 4d and 5d ions we have set three insulators against measurements, whose sizes are uncertain by a factor of two or three. For SrRu₂O₆ and NaOsO₃ r²SCAN gave the measured easy axis, but a smaller size, by up to about five times, or fifteen with canting left out. For (NH₄)₂ReF₆, with rubidium standing in for its ammonium, it gave about twice the size that a powder's susceptibility suggests, and the other sign.", "The anisotropy is for 0 K, and includes the dipolar energy. We haven't tested the orbital moments against measurements.", "The remaining notes are on the crystal's structure and ground state.", "r²SCAN can choose the wrong magnetic order, or give one to a crystal that really has none."], "caution": "The crystal's structure or ground state is in some doubt; see the notes after the results.", "values": {"anisotropy_constant_MJ_per_m3": 1.68, "anisotropy_energy_meV_per_magnetic_atom": 0.67, "easy_axis": "c", "direction_is_clear_of_the_known_error": null, "orbital_moments_μB": {"spins along c": {"Mn": -0.019, "Rh": 0.009, "O": 0.006}, "spins along [1 −1 0]": {"Mn": -0.017, "Rh": 0.015, "O": 0.004}}}, "structure": {"cell": {"a": 5.087, "c": 5.715}, "sites": [["Ba", "1a", 0, 0, 0], ["Mn", "1d", "1/3", "2/3", 0.5], ["Rh", "1f", "2/3", "1/3", 0.5], ["O", "6l", 0.0072, 0.3888, 0.6843]], "relaxed_in": "r²SCAN", "starting_structure": "a calculated one from the Alexandria database"}, "ground_state": {"method": "r²SCAN", "program": "dft", "energy_above_hull_meV_per_atom": 92, "magnetic_order": "ferrimagnetic", "kind_of_order_is_decided_in_this_method": false}, "notes_on_the_results": {"notes": ["In the calculated order, spins are opposed in all of the Mn–Rh pairs at 2.94 Å. The real crystal's pattern can be another.", "These values may be far off, even in sign, since it is an insulator whose Rh has a d orbital of the minority spin that is 60% full.", "Spin–orbit coupling is added to the collinear state by second variation. In r²SCAN the spin moments within atomic spheres are Mn 2.33, Rh −1.10, O −0.19 μB. The magnetic atoms are taken to be those of Mn and Rh. Without spin–orbit coupling, and on a rough k-mesh, the gap is about 0.1 eV.", "The easy axis comes out as c. Spins at right angles to it, along [1 −1 0], cost 0.67 meV per magnetic atom more, so K = 1.68 MJ/m³, to within about 0.01 from the k-points and their smearing.", "In meV per magnetic atom, the energy along [1 −1 0] less that along c is made of +0.66 from spin–orbit coupling in second variation and +0.01 from the dipolar fields between the atoms (without a sample's shape). Half the change in each element's spin–orbit energy is Ba −0.03, Mn +0.01, Rh +0.65, O +0.07. That splits what two elements cause together equally between them, and would add up to the first part if second order were exact.", "Orbital moments are means over a site's atoms, projected on orthogonalised (Löwdin) atomic orbitals, in second variation, and positive where parallel to the atom's spin.", "The dipolar part is summed over the spin density of the run without spin–orbit coupling. It leaves out each atom's field on itself, taking an atom to be all the points that lie nearest to it. With touching spheres as the atoms, it would be +0.02 meV per magnetic atom, in place of +0.01.", "In its projected form, r²SCAN sees the spin density only along the direction that is being tested, so a tilt of the spins away from that direction has no exchange field.", "The finest k-mesh has 3,584 points, with a smearing of 0.1 eV. The directions are compared by their free energies at that smearing. The PAW data and the cutoff, of 594 eV, are the defaults of the DFT code.", "The remaining notes are on the crystal's structure and ground state.", "Without a U, the gap in r²SCAN of a compound with moments on an open d shell can be several times too narrow.", "The ground state leaves out spin–orbit coupling, which is strong on Rh, and can change or remove the moments, and with them the order and any gap."]}, "run_times": {"this_property": ["r²SCAN single point, 2 runs (9 atoms, spin-polarised): 28 s (135 k-points) and 46 s (448 k-points) on 4 vCPUs (Intel Xeon).", "NumPy and SciPy, dipolar sum over the spin density: 7 s on 4 vCPUs (Intel Xeon).", "r²SCAN single point with force-theorem magnetic anisotropy, continued from the converged state (9 atoms, 448 k-points, 3,584-point k-mesh for the non-self-consistent bands, spin-polarised): 6.0 min on 4 vCPUs (Intel Xeon).", "Together these used 29 vCPU-minutes."]}}